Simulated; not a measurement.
{"formula": "RbBaPS4", "space_group": "Pnma", "property": "surface energy and band edges", "of": {"face": "(0 1 1)", "termination": "Rb, with S at 0.14 Å beneath it as cut"}, "method": {"name": "r²SCAN+rVV10 on a slab, with HSE06 for the band edges that are marked so", "program": "dft", "known_error": "In our tests on ten faces, ionisation energies were on average 0.4 eV off in HSE06 and 0.8 in r²SCAN, and up to 1.1 and 1.7 too low (MgO), and seven faces' affinities 0.3 and 0.4 eV off on average, and up to 0.9 and 1.2; the surface energy is untested."}, "notes": ["The cut breaks 11.6 Rb–S (3.43 to 3.83 Å) and 5.8 Ba–S (3.20 to 3.44 Å) bonds per nm², for the two new faces together.", "The slab is bare and stoichiometric. A learned potential (PET-OMat) chose its cut and starting positions, from which r²SCAN+rVV10 relaxed it, with its middle held. A reconstruction may have been missed.", "The remaining notes are on the crystal's structure and ground state.", "The gap in r²SCAN+rVV10 is typically 20 to 30% too narrow, by our tests."], "structure": {"cell": {"a": 11.433, "b": 6.711, "c": 10.051}, "sites": [["Rb", "4c", 0.0853, 0.25, 0.1558], ["Ba", "4c", 0.1496, 0.25, 0.6041], ["P", "4c", 0.3153, 0.25, 0.892], ["S", "4c", 0.4095, 0.25, 0.0658], ["S", "4c", 0.4202, 0.25, 0.7266], ["S", "8d", 0.213, 0.0018, 0.8831]], "relaxed_in": "r²SCAN+rVV10", "starting_structure": "a calculated one from the Materials Project", "slab": {"atoms": 84, "thickness_A": 16.7, "surface_cell": {"a": 11.43, "b": 12.09, "gamma": 90.0}}}, "values": {"surface_energy_J_per_m2": 0.34, "ionisation_energy_eV": 4.68, "electron_affinity_eV": 2.16, "ionisation_energy_hse06_eV": 5.1, "electron_affinity_hse06_eV": 1.84, "gap_at_face_eV": 2.52, "tensile_surface_stress_averaged_over_directions_N_per_m": 0.1, "outer_atoms_move_out_from_slab_middle_A": {"Rb": -0.1}}, "ground_state": {"method": "r²SCAN+rVV10", "program": "dft", "energy_above_hull_meV_per_atom": 0, "magnetic_order": "none"}, "run_times": {"this_property": ["The learned potential PET-OMat, first guess at the structure, which DFT may not use (28 atoms): 8 s on 4 vCPUs (Intel Xeon).", "The learned potential PET-OMat, screening and relaxations of candidate slabs, 3 runs (at most 128 atoms): from 90 s (1 face) to 13 min (14 faces) on 16 vCPUs (AMD EPYC), summing to 17 min.", "r²SCAN+rVV10 relaxation in a fixed cell, 6 runs (cell with vacuum): from 20 s (28 atoms, 6 k-points, 5 steps) to 55 s (84 atoms, 4 k-points, 5 steps) on 16 vCPUs (AMD EPYC), summing to 4.0 min.", "r²SCAN+rVV10 single point, 9 runs: from 9 s (28 atoms, 24 k-points) to 56 s (84 atoms, 4 k-points, cell with vacuum) on 16 vCPUs (AMD EPYC), summing to 3.7 min.", "r²SCAN+rVV10 single point, 3 runs (28 atoms): from 19 s (18 k-points) to 25 s (4 k-points, cell with vacuum) on 4 vCPUs (AMD EPYC), summing to 66 s.", "r²SCAN+rVV10 single point with band energies, 3 runs (cell with vacuum): from 35 s (56 atoms, 6 k-points, bands at 14 k-points) to 2.0 min (84 atoms, 6 k-points, bands at 14 k-points) on 16 vCPUs (AMD EPYC), summing to 4.2 min.", "r²SCAN+rVV10 single point with band energies, 2 runs (28 atoms, bands at 1 k-point): 19 s (12 k-points) and 22 s (18 k-points) on 4 vCPUs (AMD EPYC).", "HSE06 single point (28 atoms, 18 k-points): 35 s on 32 vCPUs (AMD EPYC).", "HSE06 single point, 3 runs (cell with vacuum): from 33 s (28 atoms, 4 k-points) to 72 s (56 atoms, 2 k-points) on 16 vCPUs (AMD EPYC), summing to 2.8 min.", "HSE06 single point with band energies (28 atoms, 18 k-points, bands at 1 k-point): 30 s on 32 vCPUs (AMD EPYC).", "Together these used 9.3 vCPU-hours.", "These runs were for 3 cuts of its faces together."]}}